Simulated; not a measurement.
{"material": "amorphous Sn₀.₈Lu₀.₂O₁.₉ on 4H-SiC", "family": "amorphous insulators on GaN and silicon carbide", "design": {"channel": "4H-SiC", "host": "Sn", "guest": "Lu", "share": 0.2, "nitrogen": 0}, "what": "one periodic stack of amorphous Sn₀.₈Lu₀.₂O₁.₉ and 4H-SiC(0001), with two interfaces", "formula": "Lu6Sn24C120H24O69Si120", "method": "Quenched from the melt with the learned potential PET-MAD, and partly relaxed in r²SCAN with the channel's inner planes held. The barriers use this stack's line-up, HSE06 edges for the channel, and dielectric-dependent PBE0 edges for the vibrating glass. The channel is two mirrored halves, whose backs are capped with hydrogen and face each other across a gap.", "check_against_measurements": {"summary": "Barriers for holes were compared with 18 photoemission values from three groups, mostly of simple oxides on GaN. A change of insulator within one group's values was 0.63 eV off, against 1.03 eV for predicting no change, but among the metal oxides alone it was hardly better than predicting no change. Barriers for electrons failed the same check (1.6 eV off, no better than no change), and oxynitrides, the interface's own dipole and the other properties are unchecked.", "properties": {"barrier for holes": {"bar": "missed, with an error in a change of 0.63 eV, where 0.5 was allowed and predicting no change gives 1.03", "least_change_taken_as_resolved": "0.65 eV"}}, "failed": {"barrier for electrons": "an error in a change of 1.63 eV, against a bar of 0.50 and 1.60 for predicting no change"}}, "known_limit": "Against 12 measured cases on GaN and SiC, ten of this method's conduction edges were within about 0.8 eV, as often high as low. MgO's was about 3 eV too low, and that of an oxide of Al and Ti 1.5 eV too high. So a change in the barrier for electrons between insulators was no better than predicting none.", "caveats": ["By our own rule, a cell is partly crystallised if its cations' strongest Bragg peak is over half a perfect crystal's. Glassy ones have 0.15 to 0.4 of it, and some lie between.", "The hybrid's gaps of these glasses can miss those of real films by about 2 eV either way. Silica's is 9.9 eV against a measured 8.9 (Afanas'ev and Stesmans, 2000), and MgO's barriers on GaN are 2.3 eV for holes and 0.1 for electrons, against a measured 1.2 and 2.8 (Supardan and colleagues, 2019)."], "quench_ps": 13.8, "partly_crystallised": false, "strongest_bragg_peak_of_the_cations": 0.246, "barriers_ev": {"electrons": -2.315, "holes": 2.513}, "r2scan_gap_at_one_k_point_ev": 0.789, "largest_force_left_ev_angstrom": 0.064, "structure_from_learned_potential": {"lattice_angstrom": [[9.228, 5.328, 0.0], [-9.228, 5.328, 0.0], [0.0, 0.0, 42.756]], "sites_fractional": [["Si", 0.0024, 0.5047, 0.6398], ["Si", 0.1691, 0.8379, 0.6412], ["Si", 0.0037, 0.0028, 0.639], ["Si", 0.1667, 0.3375, 0.6408], ["Si", 0.3338, 0.6718, 0.6432], ["Si", 0.3388, 0.174, 0.6429], ["Si", 0.5028, 0.5121, 0.6432], ["Si", 0.6724, 0.8399, 0.6411], ["Si", 0.4981, 0.0028, 0.6427], ["Si", 0.6655, 0.338, 0.6398], ["Si", 0.8362, 0.6703, 0.6396], ["Si", 0.8367, 0.1722, 0.6401], ["C", 0.17, 0.6719, 0.6266], ["C", 0.3348, 0.005, 0.6267], ["C", 0.1706, 0.1712, 0.6267], ["C", 0.3343, 0.506, 0.6273], ["C", 0.5015, 0.837, 0.6279], ["C", 0.5012, 0.3422, 0.6271], ["C", 0.669, 0.672, 0.6261], ["C", 0.837, 0.0052, 0.6258], ["C", 0.6658, 0.1687, 0.6268], ["C", 0.8339, 0.5019, 0.6255], ["C", 0.0034, 0.8367, 0.6253], ["C", 0.0016, 0.3377, 0.625], ["Si", 0.1677, 0.6676, 0.5823], ["Si", 0.3336, 0.001, 0.5826], ["Si", 0.1678, 0.1675, 0.5824], ["Si", 0.3336, 0.5014, 0.5828], ["Si", 0.4998, 0.8337, 0.583], ["Si", 0.4999, 0.3352, 0.5827], ["Si", 0.6664, 0.6671, 0.5823], ["Si", 0.8337, 0.0007, 0.5819], ["Si", 0.666, 0.1665, 0.5824], ["Si", 0.8331, 0.4999, 0.5818], ["Si", 0.0009, 0.8338, 0.5817], ["Si", 0.0003, 0.334, 0.5817], ["C", 0.1667, 0.5, 0.5675], ["C", 0.3333, 0.8333, 0.5675], ["C", 0.1667, 1.0, 0.5675], ["C", 0.3333, 0.3333, 0.5675], ["C", 0.5, 0.6667, 0.5675], ["C", 0.5, 0.1667, 0.5675], ["C", 0.6667, 0.5, 0.5675], ["C", 0.8333, 0.8333, 0.5675], ["C", 0.6667, 1.0, 0.5675], ["C", 0.8333, 0.3333, 0.5675], ["C", 0.0, 0.6667, 0.5675], ["C", 0.0, 0.1667, 0.5675], ["Si", 0.1667, 0.5, 0.5232], ["Si", 0.3333, 0.8333, 0.5232], ["Si", 0.1667, 1.0, 0.5232], ["Si", 0.3333, 0.3333, 0.5232], ["Si", 0.5, 0.6667, 0.5232], ["Si", 0.5, 0.1667, 0.5232], ["Si", 0.6667, 0.5, 0.5232], ["Si", 0.8333, 0.8333, 0.5232], ["Si", 0.6667, 1.0, 0.5232], ["Si", 0.8333, 0.3333, 0.5232], ["Si", 0.0, 0.6667, 0.5232], ["Si", 0.0, 0.1667, 0.5232], ["C", 0.1667, 0.6667, 0.5084], ["C", 0.3333, 0.0, 0.5084], ["C", 0.1667, 0.1667, 0.5084], ["C", 0.3333, 0.5, 0.5084], ["C", 0.5, 0.8333, 0.5084], ["C", 0.5, 0.3333, 0.5084], ["C", 0.6667, 0.6667, 0.5084], ["C", 0.8333, 0.0, 0.5084], ["C", 0.6667, 0.1667, 0.5084], ["C", 0.8333, 0.5, 0.5084], ["C", 0.0, 0.8333, 0.5084], ["C", 0.0, 0.3333, 0.5084], ["Si", 0.1667, 0.6667, 0.4643], ["Si", 0.3333, 0.0, 0.4643], ["Si", 0.1667, 0.1667, 0.4643], ["Si", 0.3333, 0.5, 0.4643], ["Si", 0.5, 0.8333, 0.4643], ["Si", 0.5, 0.3333, 0.4643], ["Si", 0.6667, 0.6667, 0.4643], ["Si", 0.8333, 0.0, 0.4643], ["Si", 0.6667, 0.1667, 0.4643], ["Si", 0.8333, 0.5, 0.4643], ["Si", 0.0, 0.8333, 0.4643], ["Si", 0.0, 0.3333, 0.4643], ["C", 1.0, 0.5, 0.4497], ["C", 0.1667, 0.8333, 0.4497], ["C", 0.0, 0.0, 0.4497], ["C", 0.1667, 0.3333, 0.4497], ["C", 0.3333, 0.6667, 0.4497], ["C", 0.3333, 0.1667, 0.4497], ["C", 0.5, 0.5, 0.4497], ["C", 0.6667, 0.8333, 0.4497], ["C", 0.5, 1.0, 0.4497], ["C", 0.6667, 0.3333, 0.4497], ["C", 0.8333, 0.6667, 0.4497], ["C", 0.8333, 0.1667, 0.4497], ["Si", 1.0, 0.5, 0.4054], ["Si", 0.1667, 0.8333, 0.4054], ["Si", 0.0, 0.0, 0.4054], ["Si", 0.1667, 0.3333, 0.4054], ["Si", 0.3333, 0.6667, 0.4054], ["Si", 0.3333, 0.1667, 0.4054], ["Si", 0.5, 0.5, 0.4054], ["Si", 0.6667, 0.8333, 0.4054], ["Si", 0.5, 1.0, 0.4054], ["Si", 0.6667, 0.3333, 0.4054], ["Si", 0.8333, 0.6667, 0.4054], ["Si", 0.8333, 0.1667, 0.4054], ["C", 0.1667, 0.6667, 0.3906], ["C", 0.3333, 0.0, 0.3906], ["C", 0.1667, 0.1667, 0.3906], ["C", 0.3333, 0.5, 0.3906], ["C", 0.5, 0.8333, 0.3906], ["C", 0.5, 0.3333, 0.3906], ["C", 0.6667, 0.6667, 0.3906], ["C", 0.8333, 0.0, 0.3906], ["C", 0.6667, 0.1667, 0.3906], ["C", 0.8333, 0.5, 0.3906], ["C", 0.0, 0.8333, 0.3906], ["C", 0.0, 0.3333, 0.3906], ["H", 0.1667, 0.6667, 0.3656], ["H", 0.3333, 0.0, 0.3656], ["H", 0.1667, 0.1667, 0.3656], ["H", 0.3333, 0.5, 0.3656], ["H", 0.5, 0.8333, 0.3656], ["H", 0.5, 0.3333, 0.3656], ["H", 0.6667, 0.6667, 0.3656], ["H", 0.8333, 0.0, 0.3656], ["H", 0.6667, 0.1667, 0.3656], ["H", 0.8333, 0.5, 0.3656], ["H", 0.0, 0.8333, 0.3656], ["H", 0.0, 0.3333, 0.3656], ["Si", 0.9979, 0.4963, 0.0022], ["Si", 0.1641, 0.8354, 0.0006], ["Si", 0.995, 0.9985, 0.0], ["Si", 0.1629, 0.3304, 0.9981], ["Si", 0.3329, 0.6678, 0.0002], ["Si", 0.3309, 0.1671, 0.9976], ["Si", 0.5011, 0.5024, 0.9964], ["Si", 0.663, 0.8353, 0.9987], ["Si", 0.4958, 0.0008, 0.9994], ["Si", 0.662, 0.3297, 0.001], ["Si", 0.8297, 0.6635, 0.0022], ["Si", 0.8296, 0.1666, 0.9997], ["C", 0.1649, 0.667, 0.0145], ["C", 0.3305, 0.0006, 0.0145], ["C", 0.1642, 0.1652, 0.0139], ["C", 0.333, 0.4997, 0.0129], ["C", 0.4977, 0.8346, 0.0146], ["C", 0.4968, 0.3349, 0.0136], ["C", 0.6641, 0.6679, 0.0139], ["C", 0.8293, 0.9993, 0.0146], ["C", 0.6621, 0.1641, 0.0152], ["C", 0.831, 0.4974, 0.0157], ["C", 0.997, 0.8319, 0.0152], ["C", 0.9983, 0.3318, 0.0154], ["Si", 0.1667, 0.6669, 0.0589], ["Si", 0.3331, 0.0005, 0.0585], ["Si", 0.1665, 0.1667, 0.0581], ["Si", 0.3336, 0.4996, 0.0578], ["Si", 0.5, 0.8339, 0.0586], ["Si", 0.4988, 0.3338, 0.058], ["Si", 0.6655, 0.6667, 0.0584], ["Si", 0.8325, 0.9999, 0.0585], ["Si", 0.6656, 0.1658, 0.0588], ["Si", 0.8328, 0.4992, 0.0594], ["Si", 0.9998, 0.8336, 0.0591], ["Si", 0.9999, 0.3327, 0.0589], ["C", 0.1667, 0.5, 0.0735], ["C", 0.3333, 0.8333, 0.0735], ["C", 0.1667, 1.0, 0.0735], ["C", 0.3333, 0.3333, 0.0735], ["C", 0.5, 0.6667, 0.0735], ["C", 0.5, 0.1667, 0.0735], ["C", 0.6667, 0.5, 0.0735], ["C", 0.8333, 0.8333, 0.0735], ["C", 0.6667, 1.0, 0.0735], ["C", 0.8333, 0.3333, 0.0735], ["C", 0.0, 0.6667, 0.0735], ["C", 0.0, 0.1667, 0.0735], ["Si", 0.1667, 0.5, 0.1178], ["Si", 0.3333, 0.8333, 0.1178], ["Si", 0.1667, 1.0, 0.1178], ["Si", 0.3333, 0.3333, 0.1178], ["Si", 0.5, 0.6667, 0.1178], ["Si", 0.5, 0.1667, 0.1178], ["Si", 0.6667, 0.5, 0.1178], ["Si", 0.8333, 0.8333, 0.1178], ["Si", 0.6667, 1.0, 0.1178], ["Si", 0.8333, 0.3333, 0.1178], ["Si", 0.0, 0.6667, 0.1178], ["Si", 0.0, 0.1667, 0.1178], ["C", 0.1667, 0.6667, 0.1325], ["C", 0.3333, 0.0, 0.1325], ["C", 0.1667, 0.1667, 0.1325], ["C", 0.3333, 0.5, 0.1325], ["C", 0.5, 0.8333, 0.1325], ["C", 0.5, 0.3333, 0.1325], ["C", 0.6667, 0.6667, 0.1325], ["C", 0.8333, 0.0, 0.1325], ["C", 0.6667, 0.1667, 0.1325], ["C", 0.8333, 0.5, 0.1325], ["C", 0.0, 0.8333, 0.1325], ["C", 0.0, 0.3333, 0.1325], ["Si", 0.1667, 0.6667, 0.1767], ["Si", 0.3333, 0.0, 0.1767], ["Si", 0.1667, 0.1667, 0.1767], ["Si", 0.3333, 0.5, 0.1767], ["Si", 0.5, 0.8333, 0.1767], ["Si", 0.5, 0.3333, 0.1767], ["Si", 0.6667, 0.6667, 0.1767], ["Si", 0.8333, 0.0, 0.1767], ["Si", 0.6667, 0.1667, 0.1767], ["Si", 0.8333, 0.5, 0.1767], ["Si", 0.0, 0.8333, 0.1767], ["Si", 0.0, 0.3333, 0.1767], ["C", 1.0, 0.5, 0.1913], ["C", 0.1667, 0.8333, 0.1913], ["C", 0.0, 0.0, 0.1913], ["C", 0.1667, 0.3333, 0.1913], ["C", 0.3333, 0.6667, 0.1913], ["C", 0.3333, 0.1667, 0.1913], ["C", 0.5, 0.5, 0.1913], ["C", 0.6667, 0.8333, 0.1913], ["C", 0.5, 1.0, 0.1913], ["C", 0.6667, 0.3333, 0.1913], ["C", 0.8333, 0.6667, 0.1913], ["C", 0.8333, 0.1667, 0.1913], ["Si", 1.0, 0.5, 0.2356], ["Si", 0.1667, 0.8333, 0.2356], ["Si", 0.0, 0.0, 0.2356], ["Si", 0.1667, 0.3333, 0.2356], ["Si", 0.3333, 0.6667, 0.2356], ["Si", 0.3333, 0.1667, 0.2356], ["Si", 0.5, 0.5, 0.2356], ["Si", 0.6667, 0.8333, 0.2356], ["Si", 0.5, 1.0, 0.2356], ["Si", 0.6667, 0.3333, 0.2356], ["Si", 0.8333, 0.6667, 0.2356], ["Si", 0.8333, 0.1667, 0.2356], ["C", 0.1667, 0.6667, 0.2503], ["C", 0.3333, 0.0, 0.2503], ["C", 0.1667, 0.1667, 0.2503], ["C", 0.3333, 0.5, 0.2503], ["C", 0.5, 0.8333, 0.2503], ["C", 0.5, 0.3333, 0.2503], ["C", 0.6667, 0.6667, 0.2503], ["C", 0.8333, 0.0, 0.2503], ["C", 0.6667, 0.1667, 0.2503], ["C", 0.8333, 0.5, 0.2503], ["C", 0.0, 0.8333, 0.2503], ["C", 0.0, 0.3333, 0.2503], ["H", 0.1667, 0.6667, 0.2753], ["H", 0.3333, 0.0, 0.2753], ["H", 0.1667, 0.1667, 0.2753], ["H", 0.3333, 0.5, 0.2753], ["H", 0.5, 0.8333, 0.2753], ["H", 0.5, 0.3333, 0.2753], ["H", 0.6667, 0.6667, 0.2753], ["H", 0.8333, 0.0, 0.2753], ["H", 0.6667, 0.1667, 0.2753], ["H", 0.8333, 0.5, 0.2753], ["H", 0.0, 0.8333, 0.2753], ["H", 0.0, 0.3333, 0.2753], ["Sn", 0.9576, 0.8252, 0.9343], ["Sn", 0.0214, 0.0263, 0.8716], ["O", 0.9862, 0.3299, 0.7297], ["O", 0.3703, 0.8959, 0.7878], ["O", 0.0844, 0.1559, 0.7983], ["O", 0.2156, 0.5086, 0.8397], ["O", 0.6645, 0.3351, 0.6788], ["Sn", 0.0693, 0.3025, 0.827], ["O", 0.8277, 0.6507, 0.9634], ["O", 0.6845, 0.1954, 0.729], ["O", 0.7899, 0.0781, 0.7741], ["O", 0.4846, 0.9973, 0.9607], ["O", 0.9374, 0.8111, 0.7956], ["O", 0.1643, 0.8362, 0.6799], ["O", 0.15, 0.4979, 0.9089], ["O", 0.4814, 0.0001, 0.6812], ["O", 0.0045, 0.9964, 0.7434], ["O", 0.5221, 0.8492, 0.7339], ["Sn", 0.5302, 0.5929, 0.7865], ["Lu", 0.3843, 0.2776, 0.8531], ["O", 0.8462, 0.348, 0.9052], ["Sn", 0.0271, 0.7533, 0.8314], ["Sn", 0.3835, 0.9816, 0.8342], ["O", 0.2257, 0.7702, 0.8375], ["O", 0.606, 0.348, 0.8423], ["Sn", 0.4971, 0.1752, 0.7112], ["O", 0.3336, 0.6833, 0.9616], ["Sn", 0.7415, 0.0563, 0.8637], ["O", 0.6931, 0.8565, 0.679], ["O", 0.0593, 0.7629, 0.7371], ["O", 0.3244, 0.8279, 0.9114], ["O", 0.6113, 0.0232, 0.8989], ["O", 0.1588, 0.335, 0.6785], ["Sn", 0.1651, 0.6649, 0.9352], ["Sn", 0.8974, 0.9722, 0.7878], ["O", 0.6831, 0.8094, 0.7854], ["O", 0.2315, 0.6466, 0.7445], ["O", 0.7079, 0.2613, 0.7976], ["O", 0.3345, 0.1604, 0.9602], ["Sn", 0.8821, 0.648, 0.7629], ["Lu", 0.0114, 0.1577, 0.7109], ["O", 0.8804, 0.6061, 0.8567], ["O", 0.5025, 0.5391, 0.6811], ["Sn", 0.5219, 0.8683, 0.9315], ["O", 0.1592, 0.2401, 0.8613], ["Sn", 0.5966, 0.5897, 0.9161], ["O", 0.1554, 0.8331, 0.9613], ["O", 0.4935, 0.704, 0.9018], ["O", 0.8275, 0.1717, 0.9624], ["Sn", 0.8422, 0.3545, 0.702], ["Sn", 0.2206, 0.6556, 0.7926], ["Sn", 0.9816, 0.8333, 0.7052], ["O", 0.6739, 0.4574, 0.904], ["Sn", 0.3113, 0.5478, 0.8807], ["O", 0.7858, 0.7714, 0.9072], ["Lu", 0.2492, 0.4754, 0.7192], ["O", 0.8481, 0.1834, 0.6781], ["O", 0.1199, 0.9579, 0.8432], ["O", 0.0072, 0.9982, 0.6779], ["O", 0.6904, 0.5414, 0.7863], ["O", 0.9983, 0.4967, 0.9626], ["Sn", 0.5659, 0.9129, 0.7806], ["O", 0.3734, 0.1397, 0.8092], ["Sn", 0.317, 0.8249, 0.7147], ["O", 0.3268, 0.0043, 0.7322], ["O", 0.1141, 0.9774, 0.9072], ["O", 0.3554, 0.1856, 0.6806], ["Lu", 0.9831, 0.2667, 0.9287], ["O", 0.3907, 0.0948, 0.8735], ["O", 0.4633, 0.5639, 0.7423], ["O", 0.8734, 0.2668, 0.8476], ["O", 0.15, 0.3232, 0.9609], ["O", 0.6657, 0.3296, 0.9633], ["O", 0.9798, 0.9821, 0.9624], ["O", 0.0568, 0.4078, 0.7898], ["O", 0.4214, 0.6904, 0.7999], ["O", 0.5113, 0.5135, 0.9582], ["O", 0.2082, 0.2755, 0.7363], ["Sn", 0.8567, 0.2982, 0.7674], ["Sn", 0.601, 0.7122, 0.7123], ["O", 0.8602, 0.9884, 0.8383], ["O", 0.3304, 0.677, 0.6827], ["O", 0.4733, 0.2771, 0.7501], ["Sn", 0.7832, 0.401, 0.8655], ["Lu", 0.3379, 0.0362, 0.9231], ["Lu", 0.2399, 0.1326, 0.763], ["O", 0.4208, 0.4004, 0.8072], ["O", 0.9876, 0.6589, 0.9166], ["O", 0.5783, 0.9844, 0.8305], ["O", 0.6478, 0.8308, 0.9604], ["Sn", 0.8162, 0.4725, 0.9366], ["O", 0.0032, 0.5075, 0.6777], ["O", 0.9028, 0.0877, 0.8961], ["O", 0.8415, 0.4618, 0.7431], ["Sn", 0.5648, 0.3215, 0.7931], ["O", 0.0184, 0.6263, 0.7954], ["O", 0.8453, 0.6736, 0.6771], ["O", 0.7835, 0.7308, 0.7317], ["O", 0.4273, 0.4501, 0.886]]}, "structure_after_r2scan": {"lattice_angstrom": [[9.228, 5.328, 0.0], [-9.228, 5.328, 0.0], [0.0, 0.0, 42.756]], "sites_fractional": [["Si", 0.0011, 0.5023, 0.6401], ["Si", 0.1683, 0.836, 0.64], ["Si", 0.0024, 0.9996, 0.6389], ["Si", 0.1673, 0.3349, 0.6404], ["Si", 0.332, 0.6699, 0.6429], ["Si", 0.3384, 0.1695, 0.6433], ["Si", 0.5011, 0.5092, 0.6431], ["Si", 0.6721, 0.8369, 0.6413], ["Si", 0.4991, 0.9995, 0.6421], ["Si", 0.666, 0.3345, 0.6405], ["Si", 0.8341, 0.6678, 0.6399], ["Si", 0.8376, 0.1686, 0.6397], ["C", 0.1682, 0.6694, 0.6265], ["C", 0.335, 0.0025, 0.6265], ["C", 0.1704, 0.1682, 0.6269], ["C", 0.3337, 0.504, 0.6274], ["C", 0.5014, 0.8338, 0.6279], ["C", 0.5009, 0.3393, 0.628], ["C", 0.6677, 0.6688, 0.6264], ["C", 0.8362, 0.0018, 0.6257], ["C", 0.6669, 0.1668, 0.6269], ["C", 0.8329, 0.5002, 0.6261], ["C", 0.0015, 0.8335, 0.6253], ["C", 0.0023, 0.3363, 0.6253], ["Si", 0.1673, 0.667, 0.5821], ["Si", 0.3336, 0.0007, 0.5824], ["Si", 0.1679, 0.1669, 0.5824], ["Si", 0.3336, 0.5012, 0.5826], ["Si", 0.4998, 0.833, 0.5828], ["Si", 0.4999, 0.3347, 0.5829], ["Si", 0.6662, 0.6665, 0.5823], ["Si", 0.8336, 0.0002, 0.5818], ["Si", 0.6663, 0.1663, 0.5823], ["Si", 0.8328, 0.4996, 0.582], ["Si", 0.0004, 0.8332, 0.5815], ["Si", 0.0005, 0.3339, 0.5817], ["C", 0.1667, 0.5, 0.5675], ["C", 0.3333, 0.8333, 0.5675], ["C", 0.1667, 1.0, 0.5675], ["C", 0.3333, 0.3333, 0.5675], ["C", 0.5, 0.6667, 0.5675], ["C", 0.5, 0.1667, 0.5675], ["C", 0.6667, 0.5, 0.5675], ["C", 0.8333, 0.8333, 0.5675], ["C", 0.6667, 1.0, 0.5675], ["C", 0.8333, 0.3333, 0.5675], ["C", 0.0, 0.6667, 0.5675], ["C", 0.0, 0.1667, 0.5675], ["Si", 0.1667, 0.5, 0.5232], ["Si", 0.3333, 0.8333, 0.5232], ["Si", 0.1667, 1.0, 0.5232], ["Si", 0.3333, 0.3333, 0.5232], ["Si", 0.5, 0.6667, 0.5232], ["Si", 0.5, 0.1667, 0.5232], ["Si", 0.6667, 0.5, 0.5232], ["Si", 0.8333, 0.8333, 0.5232], ["Si", 0.6667, 1.0, 0.5232], ["Si", 0.8333, 0.3333, 0.5232], ["Si", 0.0, 0.6667, 0.5232], ["Si", 0.0, 0.1667, 0.5232], ["C", 0.1667, 0.6667, 0.5084], ["C", 0.3333, 0.0, 0.5084], ["C", 0.1667, 0.1667, 0.5084], ["C", 0.3333, 0.5, 0.5084], ["C", 0.5, 0.8333, 0.5084], ["C", 0.5, 0.3333, 0.5084], ["C", 0.6667, 0.6667, 0.5084], ["C", 0.8333, 0.0, 0.5084], ["C", 0.6667, 0.1667, 0.5084], ["C", 0.8333, 0.5, 0.5084], ["C", 0.0, 0.8333, 0.5084], ["C", 0.0, 0.3333, 0.5084], ["Si", 0.1667, 0.6667, 0.4643], ["Si", 0.3333, 0.0, 0.4643], ["Si", 0.1667, 0.1667, 0.4643], ["Si", 0.3333, 0.5, 0.4643], ["Si", 0.5, 0.8333, 0.4643], ["Si", 0.5, 0.3333, 0.4643], ["Si", 0.6667, 0.6667, 0.4643], ["Si", 0.8333, 0.0, 0.4643], ["Si", 0.6667, 0.1667, 0.4643], ["Si", 0.8333, 0.5, 0.4643], ["Si", 0.0, 0.8333, 0.4643], ["Si", 0.0, 0.3333, 0.4643], ["C", 1.0, 0.5, 0.4497], ["C", 0.1667, 0.8333, 0.4497], ["C", 0.0, 0.0, 0.4497], ["C", 0.1667, 0.3333, 0.4497], ["C", 0.3333, 0.6667, 0.4497], ["C", 0.3333, 0.1667, 0.4497], ["C", 0.5, 0.5, 0.4497], ["C", 0.6667, 0.8333, 0.4497], ["C", 0.5, 1.0, 0.4497], ["C", 0.6667, 0.3333, 0.4497], ["C", 0.8333, 0.6667, 0.4497], ["C", 0.8333, 0.1667, 0.4497], ["Si", 1.0, 0.5, 0.4054], ["Si", 0.1667, 0.8333, 0.4054], ["Si", 0.0, 0.0, 0.4054], ["Si", 0.1667, 0.3333, 0.4054], ["Si", 0.3333, 0.6667, 0.4054], ["Si", 0.3333, 0.1667, 0.4054], ["Si", 0.5, 0.5, 0.4054], ["Si", 0.6667, 0.8333, 0.4054], ["Si", 0.5, 1.0, 0.4054], ["Si", 0.6667, 0.3333, 0.4054], ["Si", 0.8333, 0.6667, 0.4054], ["Si", 0.8333, 0.1667, 0.4054], ["C", 0.1667, 0.6667, 0.3906], ["C", 0.3333, 0.0, 0.3906], ["C", 0.1667, 0.1667, 0.3906], ["C", 0.3333, 0.5, 0.3906], ["C", 0.5, 0.8333, 0.3906], ["C", 0.5, 0.3333, 0.3906], ["C", 0.6667, 0.6667, 0.3906], ["C", 0.8333, 0.0, 0.3906], ["C", 0.6667, 0.1667, 0.3906], ["C", 0.8333, 0.5, 0.3906], ["C", 0.0, 0.8333, 0.3906], ["C", 0.0, 0.3333, 0.3906], ["H", 0.1667, 0.6667, 0.3656], ["H", 0.3333, 0.0, 0.3656], ["H", 0.1667, 0.1667, 0.3656], ["H", 0.3333, 0.5, 0.3656], ["H", 0.5, 0.8333, 0.3656], ["H", 0.5, 0.3333, 0.3656], ["H", 0.6667, 0.6667, 0.3656], ["H", 0.8333, 0.0, 0.3656], ["H", 0.6667, 0.1667, 0.3656], ["H", 0.8333, 0.5, 0.3656], ["H", 0.0, 0.8333, 0.3656], ["H", 0.0, 0.3333, 0.3656], ["Si", 0.9994, 0.4948, 0.0025], ["Si", 0.1649, 0.8328, 0.0007], ["Si", 0.9956, 0.9966, 1.0], ["Si", 0.1646, 0.3293, 0.9987], ["Si", 0.3338, 0.6655, 0.0005], ["Si", 0.3311, 0.1647, 0.9979], ["Si", 0.5018, 0.5001, 0.9965], ["Si", 0.6644, 0.833, 0.9991], ["Si", 0.4969, 0.9986, 0.9998], ["Si", 0.6624, 0.3278, 0.0011], ["Si", 0.8302, 0.6611, 0.0024], ["Si", 0.8307, 0.1648, 0.0001], ["C", 0.166, 0.6653, 0.0145], ["C", 0.3312, 0.9984, 0.0144], ["C", 0.1646, 0.1633, 0.0139], ["C", 0.3342, 0.4983, 0.0129], ["C", 0.4988, 0.8327, 0.0145], ["C", 0.4974, 0.3329, 0.0135], ["C", 0.665, 0.6657, 0.0138], ["C", 0.8304, 0.9977, 0.0145], ["C", 0.663, 0.1626, 0.015], ["C", 0.8319, 0.4956, 0.0155], ["C", 0.9977, 0.8301, 0.0149], ["C", 0.9993, 0.3303, 0.0154], ["Si", 0.1669, 0.6666, 0.0591], ["Si", 0.3331, 0.0, 0.0586], ["Si", 0.1664, 0.1662, 0.0582], ["Si", 0.334, 0.4993, 0.058], ["Si", 0.5002, 0.8336, 0.0587], ["Si", 0.4988, 0.3334, 0.0581], ["Si", 0.6657, 0.6664, 0.0585], ["Si", 0.8326, 0.9996, 0.0586], ["Si", 0.6656, 0.1655, 0.0589], ["Si", 0.8329, 0.4988, 0.0595], ["Si", 0.9999, 0.8332, 0.0591], ["Si", 0.9999, 0.3323, 0.0591], ["C", 0.1667, 0.5, 0.0735], ["C", 0.3333, 0.8333, 0.0735], ["C", 0.1667, 1.0, 0.0735], ["C", 0.3333, 0.3333, 0.0735], ["C", 0.5, 0.6667, 0.0735], ["C", 0.5, 0.1667, 0.0735], ["C", 0.6667, 0.5, 0.0735], ["C", 0.8333, 0.8333, 0.0735], ["C", 0.6667, 1.0, 0.0735], ["C", 0.8333, 0.3333, 0.0735], ["C", 0.0, 0.6667, 0.0735], ["C", 0.0, 0.1667, 0.0735], ["Si", 0.1667, 0.5, 0.1178], ["Si", 0.3333, 0.8333, 0.1178], ["Si", 0.1667, 1.0, 0.1178], ["Si", 0.3333, 0.3333, 0.1178], ["Si", 0.5, 0.6667, 0.1178], ["Si", 0.5, 0.1667, 0.1178], ["Si", 0.6667, 0.5, 0.1178], ["Si", 0.8333, 0.8333, 0.1178], ["Si", 0.6667, 1.0, 0.1178], ["Si", 0.8333, 0.3333, 0.1178], ["Si", 0.0, 0.6667, 0.1178], ["Si", 0.0, 0.1667, 0.1178], ["C", 0.1667, 0.6667, 0.1325], ["C", 0.3333, 0.0, 0.1325], ["C", 0.1667, 0.1667, 0.1325], ["C", 0.3333, 0.5, 0.1325], ["C", 0.5, 0.8333, 0.1325], ["C", 0.5, 0.3333, 0.1325], ["C", 0.6667, 0.6667, 0.1325], ["C", 0.8333, 0.0, 0.1325], ["C", 0.6667, 0.1667, 0.1325], ["C", 0.8333, 0.5, 0.1325], ["C", 0.0, 0.8333, 0.1325], ["C", 0.0, 0.3333, 0.1325], ["Si", 0.1667, 0.6667, 0.1767], ["Si", 0.3333, 0.0, 0.1767], ["Si", 0.1667, 0.1667, 0.1767], ["Si", 0.3333, 0.5, 0.1767], ["Si", 0.5, 0.8333, 0.1767], ["Si", 0.5, 0.3333, 0.1767], ["Si", 0.6667, 0.6667, 0.1767], ["Si", 0.8333, 0.0, 0.1767], ["Si", 0.6667, 0.1667, 0.1767], ["Si", 0.8333, 0.5, 0.1767], ["Si", 0.0, 0.8333, 0.1767], ["Si", 0.0, 0.3333, 0.1767], ["C", 1.0, 0.5, 0.1913], ["C", 0.1667, 0.8333, 0.1913], ["C", 0.0, 0.0, 0.1913], ["C", 0.1667, 0.3333, 0.1913], ["C", 0.3333, 0.6667, 0.1913], ["C", 0.3333, 0.1667, 0.1913], ["C", 0.5, 0.5, 0.1913], ["C", 0.6667, 0.8333, 0.1913], ["C", 0.5, 1.0, 0.1913], ["C", 0.6667, 0.3333, 0.1913], ["C", 0.8333, 0.6667, 0.1913], ["C", 0.8333, 0.1667, 0.1913], ["Si", 1.0, 0.5, 0.2356], ["Si", 0.1667, 0.8333, 0.2356], ["Si", 0.0, 0.0, 0.2356], ["Si", 0.1667, 0.3333, 0.2356], ["Si", 0.3333, 0.6667, 0.2356], ["Si", 0.3333, 0.1667, 0.2356], ["Si", 0.5, 0.5, 0.2356], ["Si", 0.6667, 0.8333, 0.2356], ["Si", 0.5, 1.0, 0.2356], ["Si", 0.6667, 0.3333, 0.2356], ["Si", 0.8333, 0.6667, 0.2356], ["Si", 0.8333, 0.1667, 0.2356], ["C", 0.1667, 0.6667, 0.2503], ["C", 0.3333, 0.0, 0.2503], ["C", 0.1667, 0.1667, 0.2503], ["C", 0.3333, 0.5, 0.2503], ["C", 0.5, 0.8333, 0.2503], ["C", 0.5, 0.3333, 0.2503], ["C", 0.6667, 0.6667, 0.2503], ["C", 0.8333, 0.0, 0.2503], ["C", 0.6667, 0.1667, 0.2503], ["C", 0.8333, 0.5, 0.2503], ["C", 0.0, 0.8333, 0.2503], ["C", 0.0, 0.3333, 0.2503], ["H", 0.1667, 0.6667, 0.2753], ["H", 0.3333, 0.0, 0.2753], ["H", 0.1667, 0.1667, 0.2753], ["H", 0.3333, 0.5, 0.2753], ["H", 0.5, 0.8333, 0.2753], ["H", 0.5, 0.3333, 0.2753], ["H", 0.6667, 0.6667, 0.2753], ["H", 0.8333, 0.0, 0.2753], ["H", 0.6667, 0.1667, 0.2753], ["H", 0.8333, 0.5, 0.2753], ["H", 0.0, 0.8333, 0.2753], ["H", 0.0, 0.3333, 0.2753], ["Sn", 0.9621, 0.8196, 0.9352], ["Sn", 0.0307, 0.0141, 0.8723], ["O", 0.9855, 0.3143, 0.7297], ["O", 0.3845, 0.8701, 0.7894], ["O", 0.0983, 0.1378, 0.7978], ["O", 0.213, 0.4868, 0.838], ["O", 0.6663, 0.327, 0.6798], ["Sn", 0.0628, 0.2728, 0.8271], ["O", 0.8299, 0.6458, 0.9632], ["O", 0.6884, 0.1748, 0.7279], ["O", 0.8033, 0.0505, 0.7731], ["O", 0.4859, 0.9921, 0.9607], ["O", 0.9642, 0.7979, 0.794], ["O", 0.1601, 0.8332, 0.6791], ["O", 0.157, 0.4921, 0.9076], ["O", 0.4851, 0.9916, 0.6803], ["O", 0.0277, 0.9863, 0.7416], ["O", 0.5568, 0.8287, 0.7374], ["Sn", 0.5536, 0.5758, 0.7869], ["Lu", 0.3939, 0.2639, 0.8519], ["O", 0.8524, 0.341, 0.9066], ["Sn", 0.0444, 0.7362, 0.8318], ["Sn", 0.3984, 0.9668, 0.8351], ["O", 0.2417, 0.756, 0.84], ["O", 0.6167, 0.3226, 0.8413], ["Sn", 0.499, 0.1505, 0.7099], ["O", 0.3352, 0.6795, 0.9616], ["Sn", 0.7497, 0.0421, 0.8653], ["O", 0.6949, 0.8496, 0.6792], ["O", 0.0651, 0.7335, 0.733], ["O", 0.3274, 0.8206, 0.9113], ["O", 0.6194, 0.011, 0.9], ["O", 0.1672, 0.332, 0.6784], ["Sn", 0.1674, 0.6569, 0.9346], ["Sn", 0.9138, 0.9521, 0.7873], ["O", 0.7013, 0.7902, 0.7929], ["O", 0.2497, 0.6257, 0.7453], ["O", 0.6858, 0.1984, 0.7943], ["O", 0.3334, 0.1555, 0.9604], ["Sn", 0.899, 0.628, 0.7632], ["Lu", 0.0282, 0.1585, 0.7102], ["O", 0.8853, 0.5869, 0.8538], ["O", 0.4963, 0.5373, 0.6817], ["Sn", 0.5201, 0.857, 0.9325], ["O", 0.1678, 0.2253, 0.8609], ["Sn", 0.6001, 0.5822, 0.9158], ["O", 0.1562, 0.8272, 0.961], ["O", 0.4944, 0.694, 0.9018], ["O", 0.8307, 0.1693, 0.9626], ["Sn", 0.8452, 0.3412, 0.7018], ["Sn", 0.2397, 0.6347, 0.7939], ["Sn", 0.9871, 0.8289, 0.7052], ["O", 0.6795, 0.4507, 0.9037], ["Sn", 0.3161, 0.5396, 0.8789], ["O", 0.791, 0.7624, 0.9068], ["Lu", 0.295, 0.4745, 0.7163], ["O", 0.8553, 0.1771, 0.6777], ["O", 0.1201, 0.9361, 0.8443], ["O", 0.0065, 0.992, 0.6777], ["O", 0.7097, 0.5195, 0.788], ["O", 0.0025, 0.494, 0.9626], ["Sn", 0.5826, 0.8916, 0.7823], ["O", 0.3808, 0.1176, 0.8093], ["Sn", 0.2731, 0.7872, 0.7148], ["O", 0.3314, 0.9809, 0.733], ["O", 0.1206, 0.9693, 0.9082], ["O", 0.3547, 0.1732, 0.6814], ["Lu", 0.9884, 0.2573, 0.9296], ["O", 0.3973, 0.082, 0.8735], ["O", 0.4974, 0.5463, 0.7424], ["O", 0.8727, 0.2518, 0.8493], ["O", 0.1558, 0.3253, 0.9613], ["O", 0.666, 0.3268, 0.9632], ["O", 0.9809, 0.9789, 0.962], ["O", 0.0376, 0.3704, 0.791], ["O", 0.4351, 0.6614, 0.8013], ["O", 0.513, 0.5094, 0.9578], ["O", 0.2217, 0.2735, 0.7369], ["Sn", 0.85, 0.2628, 0.766], ["Sn", 0.6263, 0.7086, 0.7131], ["O", 0.8831, 0.998, 0.8378], ["O", 0.3205, 0.6702, 0.6825], ["O", 0.4826, 0.2565, 0.7492], ["Sn", 0.7885, 0.3877, 0.8671], ["Lu", 0.3427, 0.0296, 0.9247], ["Lu", 0.2531, 0.1282, 0.7628], ["O", 0.4349, 0.3793, 0.8057], ["O", 0.9902, 0.652, 0.9161], ["O", 0.5865, 0.9577, 0.8329], ["O", 0.6513, 0.827, 0.9605], ["Sn", 0.8206, 0.4671, 0.9373], ["O", 0.9989, 0.5045, 0.6783], ["O", 0.9121, 0.0761, 0.8967], ["O", 0.8387, 0.4377, 0.7446], ["Sn", 0.5743, 0.2968, 0.7922], ["O", 0.0442, 0.6162, 0.795], ["O", 0.8373, 0.674, 0.678], ["O", 0.8042, 0.7263, 0.7351], ["O", 0.4365, 0.4456, 0.8832]]}, "definitions": "The barrier for holes is the channel's valence edge less the insulator's, and that for electrons is the insulator's conduction edge less the channel's. By our own rule, the glass's valence edge passes over one filled level for every 20 anions, which in oxides usually puts it 0.2 to 0.7 eV under the highest, and with nitrogen can put it further. Its conduction edge passes over up to as many empty levels that are spread over fewer than ten atoms.", "run_times": ["r²SCAN and HSE06 on the channel's crystal (8 atoms): 8 s on 16 vCPUs (Intel Xeon).", "melt, quench and vibrations of the glass with PET-MAD, 6 runs (116 atoms): 1,547 to 3,059 s each on 4 vCPUs (AMD EPYC).", "r²SCAN relaxation of the glass in the DFT code, 6 runs (116 atoms): 256 to 1,118 s each on 16 vCPUs (AMD EPYC, Intel Xeon).", "levels of the glass in the DFT code, once with HSE06 and twice with dielectric-dependent PBE0, 6 runs (116 atoms): 497 to 1,240 s each on 16 vCPUs (AMD EPYC, Intel Xeon).", "melt and quench of the insulator on the channel with PET-MAD, 10 runs (267 atoms): 672 to 1,689 s each on 16 vCPUs (AMD EPYC, Intel Xeon).", "r²SCAN relaxation of the stack in the DFT code, 10 runs (363 atoms): 259 to 654 s each on 16 vCPUs (AMD EPYC, Intel Xeon)."]}